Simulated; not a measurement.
{"formula": "Ni2Au8Zn", "space_group": "C2/m", "property": "plasma frequency and Fermi velocity", "method": {"name": "r²SCAN", "program": "The DFT code and BoltzTraP2 26.3.1", "known_error": "In our tests on 28 metals, its plasma frequencies missed the measured ones by 13% in the median and were mostly too high, most of all in the magnets Fe and FeSn, at 1.7 and 2.6 times the measured."}, "notes": ["The sums over the Fermi surface are at 300 K, without spin–orbit coupling. The plasma frequency is Drude's, unscreened. All electrons are taken to have one mean free path λ, which isn't calculated. Correlations that make electrons heavier are left out.", "These are the figures of the magnetic order that is given, and can change much with that order."], "caution": "Some of these results are doubtful; see the notes after them.", "values": {"plasma_frequency_eV": 4.97, "rms_fermi_velocity_1e5_m_per_s": 5.75, "resistivity_times_mean_free_path_1e-16_ohm_m2": 12.2, "lowest_plasma_frequency_eV": 4.69, "highest_plasma_frequency_eV": 5.32, "resistivity_times_mean_free_path_along_best_axis_1e-16_ohm_m2": 11.0, "resistivity_times_mean_free_path_along_worst_axis_1e-16_ohm_m2": 13.4}, "structure": {"cell": {"a": 13.959, "b": 4.128, "c": 6.433, "beta": 108.78}, "sites": [["Ni", "4i", 0.2745, 0, 0.3642], ["Au", "4i", 0.1024, 0, 0.4597], ["Au", "4i", 0.1794, 0, 0.9257], ["Au", "4i", 0.3544, 0, 0.7954], ["Au", "4i", 0.4535, 0, 0.2697], ["Zn", "2a", 0, 0, 0]], "relaxed_in": "r²SCAN", "starting_structure": "a calculated one from the Alexandria database"}, "ground_state": {"method": "r²SCAN", "program": "dft", "energy_above_hull_meV_per_atom": 64, "magnetic_order": "antiferromagnetic", "kind_of_order_is_decided_in_this_method": false}, "notes_on_the_results": {"notes": ["The plasma frequency is 5.32 eV along b, 4.88 at 28° from [101] and 4.69 at 14° from [10−1], with a root mean square of 4.97. On their own k-mesh, these sums have 0.46 states per eV and atom at the Fermi level.", "The resistivity times λ is 11.0 × 10⁻¹⁶ Ω m² along b, 12.6 at 13° from the normal to the ab plane and 13.4 at 13° from a, with a harmonic mean of 12.2.", "These figures aren't quite converged: between the two densest k-meshes that were used, the lowest, the middle and the highest plasma frequency differ by 0.25, 0.29 and 0.28 eV, and their root mean square by 5%.", "A check of the slopes at some points suggests that the interpolation makes the plasma frequency about 5% too low.", "The remaining notes are on the crystal's structure and ground state.", "The magnetic order is undecided, since the lowest states are too close to rank with confidence. Only some starts reach its moments, and DFT often gives such a metal moments that the real one lacks, so this one's may not be real."]}, "run_times": {"this_property": ["r²SCAN single point with band energies, 46 runs (22 atoms, 288 k-points, spin-polarised): from 2.4 min (bands at 306 k-points) to 9.3 min (bands at 299 k-points) on 16 vCPUs, summing to 4.0 h.", "BoltzTraP2, band interpolation and Boltzmann transport, 4 runs (22 atoms, 22 bands): from 7 s (110 irreducible k-points) to 46 s (2,450 irreducible k-points) on 4 vCPUs (AMD EPYC), summing to 87 s.", "BoltzTraP2, band interpolation and Boltzmann transport (22 atoms, 22 bands, 7,178 irreducible k-points): 2.2 min on 32 vCPUs (Intel Xeon).", "Together these used 65 vCPU-hours."]}}